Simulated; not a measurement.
{"formula": "CsPN2", "space_group": "C2/c", "property": "spin–orbit splittings at the band edges", "method": {"name": "r²SCAN with spin–orbit coupling", "program": "dft", "known_error": "In our tests on 11 semiconductors with no atom heavier than tellurium, r²SCAN's split-off energies were typically 5% under the measured ones (in Carrier and Wei, arXiv:cond-mat/0403409), while its gaps are usually too narrow, and its spin splittings have had only one test against measurement (Sakano et al., arXiv:1205.3005)."}, "notes": ["The bands, and so the gap, were made self-consistent with spin–orbit coupling, with no atom moved.", "The crystal has an inversion, which with time reversal keeps every level twofold, so no band's spins are split.", "Coordinates of k are in the reciprocal axes of the conventional cell.", "The remaining notes are on the crystal's structure and ground state.", "The gap in r²SCAN is typically 20 to 30% too narrow, by our tests."], "values": {"r²SCAN_gap_without_the_coupling_eV": 3.99, "r²SCAN_gap_with_the_coupling_eV": 4.0, "valence_top_at": "near k = (0.03, 0.42, 0)", "conduction_bottom_at": "Γ", "valence_spin_splitting_meV": 0, "valence_spin_splitting_coefficient_α_eV_Å": 0, "conduction_spin_splitting_meV": 0, "conduction_spin_splitting_coefficient_α_eV_Å": 0}, "structure": {"cell": {"a": 6.617, "b": 11.176, "c": 4.541, "beta": 109.17}, "sites": [["Cs", "4e", 0, 0.1555, 0.25], ["P", "4e", 0, 0.5011, 0.25], ["N", "8f", 0.1391, 0.4239, 0.0682]], "relaxed_in": "r²SCAN", "starting_structure": "a calculated one from the Open Quantum Materials Database"}, "ground_state": {"method": "r²SCAN", "program": "dft", "energy_above_hull_meV_per_atom": 0, "magnetic_order": "none"}, "notes_on_the_results": {"notes": ["Without the coupling, neither edge is a threefold level that lies clear of the other bands, so no split-off energy is given."]}, "run_times": {"this_property": ["r²SCAN+SOC single point with band energies (8 atoms, 60 k-points, with a search for the band edges over many further k-points): 10 s on 16 vCPUs (AMD EPYC)."]}}